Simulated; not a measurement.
{"formula": "CaIrF6", "space_group": "Fm-3m", "property": "band gap and magnetic moments under pressure", "method": {"name": "r²SCAN, from cells of slightly less and more volume with the shape and atoms relaxed, at 0 K", "program": "The DFT code (and the DFT code for the ground state's spin–orbit coupling)", "known_error": "In our tests of r²SCAN on nine mostly stiff crystals without moments, the gap's dE/d ln V was on average 1.0 eV from the measured one and its dE/dP 7 meV per GPa, though a soft crystal's error per GPa can be many times that, and those tests say nothing of a magnet's slopes."}, "notes": ["The slopes leave out spin–orbit coupling, which can change them.", "The remaining notes are on the crystal's structure and ground state.", "r²SCAN can choose the wrong magnetic order, or give one to a crystal that really has none."], "caution": "Some of these results are doubtful; see the notes after them.", "values": {"gap_slope_with_pressure_meV_per_GPa": -16.3, "gap_slope_with_log_volume_eV": 1.01, "least_direct_gap_slope_with_log_volume_eV": 0.99, "log_moment_slope_with_log_volume": 0.03, "hydrostatic_bulk_modulus_GPa": 62.1}, "structure": {"cell": {"a": 8.355}, "sites": [["Ca", "4a", 0, 0, 0], ["Ir", "4b", 0.5, 0.5, 0.5], ["F", "24e", 0.2681, 0, 0]], "relaxed_in": "r²SCAN", "starting_structure": "a calculated one from the Alexandria database"}, "ground_state": {"method": "r²SCAN", "program": "The DFT code, and the DFT code for spin–orbit coupling, in r²SCAN's locally collinear form", "energy_above_hull_meV_per_atom": 14, "band_gap_eV": 0.36, "band_gap_with_spin_orbit_eV": 0.58, "magnetic_order": "ferromagnetic", "kind_of_order_is_decided_in_this_method": false}, "notes_on_the_results": {"notes": ["With 1% less and more volume (steps of 0.01 in ln V), and the shape and atoms relaxed, in the same magnetic order, the pressure changes by +0.64 and −0.60 GPa, which is a bulk modulus of 62.1 GPa.", "The r²SCAN gap changes by −10 meV when squeezed and by +10 meV when stretched, so dE/d ln V is 1.01 eV and dE/dP is −16.3 meV per GPa.", "The least direct gap changes by −10 meV when squeezed and by +10 meV when stretched, so its dE/d ln V is 0.99 eV and its dE/dP is −15.9 meV per GPa.", "The integral of the spin density's size, which is 0.14 μB per atom, changes by −0.03% when squeezed and by +0.03% when stretched, so d ln m/d ln V is 0.03. The net moment doesn't change.", "Its elastic constants didn't settle whether the structure is mechanically stable, and these results are for it with its symmetry kept.", "A slope of under 1 eV in the volume is within the method's error, so even its sign is unsure.", "The remaining notes are on the crystal's structure and ground state.", "The crystal lies 14 meV per atom above another structure of this formula, one built by analogy with a form of CaRhF₆, in space group R-3.", "The magnetic order is undecided, since the lowest states are too close to rank with confidence.", "The gap depends on the order: in r²SCAN and on the same k-points, another state, with opposed spins and no net moment, has a gap that is 0.08 eV wider.", "A distortion to a lower symmetry shifts atoms by up to 0.04 Å, which is averaged out in the structure that is given.", "Without a U, the gap in r²SCAN of a compound with moments on an open d shell can be several times too narrow.", "In a run with spin–orbit coupling, the spin density nearly cancels within each atom and over the cell, but it doesn't vanish. The magnetic orders were compared without the coupling, which can change which is lowest.", "The two runs' gaps are 0.61 eV with the coupling and 0.39 eV without it, and the gap that is given adds that change to the ground state's own.", "With spin–orbit coupling, Ir's spin density can point many ways within each atom, and r²SCAN has no unique form for that. The run with it takes the locally collinear form, which follows the spin's direction at each point. The gap and Ir's spin can depend strongly on that choice, and on the code. The projected form, which is the DFT code's default and takes only the spin along one axis, tends to give narrower gaps, and the multicollinear form wider ones. None is known to be the most accurate."]}, "run_times": {"this_property": ["r²SCAN relaxation in a fixed cell, 5 runs (16 atoms, 150 k-points, spin-polarised): from 11 s (1 step) to 20 s (5 steps) on 16 vCPUs (AMD EPYC), summing to 84 s.", "r²SCAN single point, 3 runs (8 atoms, 7×7×7 k-mesh, spin-polarised): 6 to 12 s each on 4 vCPUs (AMD EPYC), summing to 24 s.", "r²SCAN single point with band energies, 3 runs (8 atoms, 7×7×7 k-mesh, bands at 38 k-points, spin-polarised): 16 to 18 s each on 4 vCPUs (AMD EPYC), summing to 51 s.", "Together these used 27 vCPU-minutes."]}}